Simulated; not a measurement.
{"formula": "Ca3Fe2W2O12", "space_group": "R3m", "property": "effective masses", "method": {"name": "r²SCAN+U without spin–orbit coupling or phonons, as the bare bands' conductivity masses, averaged over each edge's carriers at 300 K", "program": "The DFT code and BoltzTraP2 26.3.1", "known_error": "We have no test on magnets, whose masses depend strongly on the functional and the U."}, "notes": ["A carrier's mass is the harmonic mean over directions.", "The distance to the next band is the least at one k-point, among the states within 0.1 eV of the edge.", "The masses are averaged over magnetic domains.", "Spin–orbit coupling on its heavy atoms can change the masses markedly.", "The moments are held in their order, which a real crystal may have lost at 300 K. Another order, even of nearly the same energy, can halve or double a heavy mass.", "These masses can depend strongly on the U, and with the same U two codes differed by a quarter in one of our tests. Real carriers in such a crystal may hop as small polarons, which are left out.", "The remaining notes are on the crystal's structure and ground state.", "In our tests on oxides, the gap in r²SCAN with a U missed measured ones by 0.5 eV on average, and was about as often too wide as too narrow.", "r²SCAN+U can choose the wrong magnetic order, or give one to a crystal that really has none."], "structure": {"cell": {"a": 5.48, "c": 27.002}, "sites": [["Ca", "3a", 0, 0, 0], ["Ca", "3a", 0, 0, 0.2501], ["Ca", "3a", 0, 0, 0.5013], ["Fe", "3a", 0, 0, 0.3835], ["Fe", "3a", 0, 0, 0.8781], ["W", "3a", 0, 0, 0.1293], ["W", "3a", 0, 0, 0.6346], ["O", "9b", 0.1665, 0.8335, 0.0943], ["O", "9b", 0.1658, 0.8342, 0.3388], ["O", "9b", 0.1654, 0.8346, 0.5935], ["O", "9b", 0.1773, 0.8227, 0.8444]], "relaxed_in": "r²SCAN+U (U = 2.5 eV on Fe and 3 eV on W)", "starting_structure": "a calculated one from the Materials Project"}, "values": {"electron_mass_mₑ": 1.6, "electron_masses_by_direction_mₑ": {"in the ab plane": 1.2, "along c": 5.4}, "electron_density_of_states_mass_mₑ": 3.6, "effective_density_of_conduction_states_at_300_K_per_cm3": 1.7e+20, "distance_to_the_next_conduction_band_of_its_spin_eV": 0.07, "hole_mass_mₑ": 1.9, "hole_masses_by_direction_mₑ": {"in the ab plane": 1.7, "along c": 2.8}, "hole_density_of_states_mass_mₑ": 3.4, "effective_density_of_valence_states_at_300_K_per_cm3": 1.6e+20, "distance_to_the_next_valence_band_of_its_spin_eV": 0.04}, "ground_state": {"method": "r²SCAN+U", "program": "dft", "energy_above_hull_meV_per_atom": 119, "magnetic_order": "antiferromagnetic"}, "notes_on_the_results": {"notes": ["The magnetic cell is twice as large as the crystal's primitive cell. That folds the bands, so the next band can be the same one, brought from another wavevector.", "The remaining notes are on the crystal's structure and ground state.", "Another structure of this formula, one from the Materials Project in space group Pm, lies 50 meV per atom below the crystal."]}, "run_times": {"this_property": ["r²SCAN+U single point with band energies, 6 runs (38 atoms, 100 k-points, spin-polarised): from 45 s (bands at 1 k-point) to 8.2 min (bands at 320 k-points) on 16 vCPUs (AMD EPYC), summing to 30 min.", "BoltzTraP2, band interpolation and Boltzmann transport (38 atoms, 22 bands, 532 irreducible k-points): 9 s on 4 vCPUs (Intel Xeon).", "Together these used 8.0 vCPU-hours."]}}